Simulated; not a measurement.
{"formula": "InGa3As4", "space_group": "P-43m", "property": "core-level shift in X-ray photoemission", "of": {"line": "As 3d", "reference": "arsenic, in space group 166"}, "method": {"name": "r²SCAN without spin–orbit coupling, with a core electron taken out of one atom in a supercell of 32 atoms, and the valence electrons relaxed (ΔSCF). Our own script subtracts the reference crystal's result", "program": "VASP 6.6.1, with our DFT code and pydefect 0.10.1 for a charged supercell's images", "known_error": "In our tests on 31 lines of mostly covalent crystals with a gap and no oxygen or halogen, it missed the measured shifts by 0.3 eV on average, usually too high, and by about 0.9 in diamond, AlN and ZnS, while in ionic oxides most shifts were about 1 eV too high."}, "notes": ["The hole leaves the supercell charged. The screening part includes a correction of +0.19 eV for its periodic images, with the electrons' permittivity of 12.0 that our DFT code gives in r²SCAN.", "Counted from the valence band's top, as the known error's measurements of such crystals are too, a shift tells as much of that top as of the atom's charge. Counted from the Fermi level, as most spectra are, the line would lie higher by up to that top's real distance from the conduction band. The top is r²SCAN's, whose error differs between kinds of state, so a small shift between two crystals with unlike tops may be the functional's.", "A positive shift is a higher binding energy than the reference's. The initial-state part is from the level's depth in the ground state, and the screening part is positive where the hole is screened less well than in the reference. Satellites, vibrations and surfaces are left out.", "The level's depth is from the crystal's own cell, and the screening part from two runs of the supercell with the same settings, with the hole and without. There the hole's atom is a species of its own, and the others may have softer PAW files.", "The reference was calculated at its measured structure."], "caution": "Some of these results are doubtful; see the notes after them.", "structure": {"cell": {"a": 5.757}, "sites": [["In", "1a", 0, 0, 0], ["Ga", "3c", 0, 0.5, 0.5], ["As", "4e", 0.2596, 0.2596, 0.2596]], "relaxed_in": "r²SCAN+rVV10", "starting_structure": "an ordered model of a disordered alloy, made by putting other elements into a structure from the Materials Project or the Crystallography Open Database and relaxing it with the learned potential PET-OMat"}, "values": {"binding_energy_from_the_valence_band_top_eV": 40.39, "binding_energy_shift_eV": -1.31, "initial_state_part_eV": -1.55, "screening_part_eV": 0.24, "counted_from": "the valence band's top", "reference_counted_from": "the Fermi level"}, "ground_state": {"method": "r²SCAN+rVV10", "program": "our DFT code", "energy_above_hull_meV_per_atom": 20, "magnetic_order": "none"}, "notes_on_the_results": {"notes": ["In the supercell of the reference, arsenic, the hole raises the Fermi level by 0.2 eV, so these energies may all be too low by up to that much.", "The remaining notes are on the crystal's structure and ground state.", "At its size, the gap in r²SCAN+rVV10 is typically 20 to 40% too narrow, by our tests, and can be under half the real one."]}, "run_times": {"this_property": ["Our DFT code, r²SCAN DFPT permittivity and Born charges with their ground state (8 atoms, 256 k-points, further k-points of its own for the field's response): 20 s on 16 vCPUs (AMD EPYC).", "pydefect, image-charge correction: 3 s on 4 vCPUs (AMD EPYC).", "Its runs, timed or not, include those on its reference."]}}